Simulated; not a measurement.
{"subject": "Diffusion of N along the Σ11 (332)[1-10] symmetric tilt boundary of Cu (fcc)", "series": ["Solutes and the host's own atoms diffusing along the Σ11 (332)[1-10] symmetric tilt boundary of Cu (fcc), in which the moving element changes", "Diffusion of N along grain boundaries of Cu (fcc), in which the boundary changes", "Diffusion of N along the Σ11 (332)[1-10] symmetric tilt boundary of metals, in which the host changes"], "method": "Plane-wave PAW r²SCAN, at a cutoff of 510 eV, with no spin–orbit coupling, zero-point energy, tunnelling or entropy. The periodic cell has 248 sites and one defect, 10.1 Å from its images. Its size is fixed, as are the atoms at its second boundary, 12.1 Å away. The perfect crystal's cell has 108 sites, and meshes that are about as dense. A learned potential proposed the defect's forms and the hops between them, some of several atoms at once, within about 4.5 Å of the boundary. An optimiser of ours then relaxed on r²SCAN's forces the forms that might be lowest, and the forms and saddles of the lowest routes, aiming at 0.03 eV/Å, on 4 k-points and with a Gaussian smearing of 0.25 eV. Those runs had no spin. Hops in which atoms pass from site to site in a ring round the cell were left out. Each relaxed hop was traced from end to end, in steps that move no atom by more than about 1 Å, so a short one may have no points but its ends and its top. No frequencies were calculated. Each energy is a single point on 21 k-points, with a search for lower electronic states, extrapolated from a smearing of 0.15 eV. There the program solves a few k-points and interpolates to the rest, and the search's trials take a coarser mesh. The other methods are such single points on r²SCAN's deciding structures, on 21 k-points, scaled to their own volume of Cu: PBEsol (480 eV, lengths × 0.9964) and RPBE (480 eV, lengths × 1.0269). Lengths, charges and moments are r²SCAN's. A route is a chain of hops that carries N on without end, at least partly along the named direction, and its migration barrier is its highest point over that defect's lowest form. Each activation energy counts from the lowest state in its own cell, so where the boundary binds the mover it can have a higher one than the crystal and still carry more. An activation energy adds the cost of forming that defect from the lowest state of N in the same cell, with the host's atoms taken from or given to the perfect crystal. N was made to travel only as an interstitial.", "known_errors": "In random cases without a gap, a second search, twice as hard and on another potential, changed the easiest direction's value by 0.03 eV on average (2% of the mean value), and by over 0.1 eV in 4 of 32, and the other direction's by 0.02 eV on average (1% of the mean value), and by over 0.1 eV in 3 of 32. In tests, mostly of metals' grain boundaries, a new search in a cell of about twice the area changed the easiest direction's value by 0.15 eV on average (8% of the mean value), and by over 0.1 eV in 7 of 12, and the other direction's by 0.13 eV on average (6% of the mean value), and by over 0.1 eV in 3 of 11. One ordered boundary or interface at 0 K isn't a real one, which is more disordered and has many routes.", "lab_check": "This sort missed its lab check, of activation energies in metals. Differences between guests in one metal were off by 0.41 eV, or 148% of their measured size. Differences between metals' self-diffusion were off by 0.50 eV, or 54% of their measured size. Most guests' measurements are of the triple product, which includes segregation, and were compared with the route's top over the guest in the perfect crystal. The median of three of our higher-energy boundaries stood for a polycrystal. Each was taken in its easiest direction, though a real polycrystal needs the harder ones too.", "clean_boundary": {"method": "r²SCAN", "crystal": "fcc", "sigma": 11, "disorientation_deg": 50.48, "energy_J_m2": 0.771, "excess_volume_A": 0.24, "work_of_separation_J_m2": 2.65, "roomiest_hole_radius_A": 2.02, "roomiest_hole_radius_in_the_bulk_A": 1.79, "repeat_in_coincidence_cells": 1, "found_by": "A search of 1,352 trials on interatomic potentials, ranked by the learned PET-MAD, varied the grains' slide, the boundary's number of atoms and its repeat, at the crystal's composition. r²SCAN relaxed the lowest candidates, and this is the lowest of those that ended soundly, or the simplest that ties with it."}, "in_the_perfect_crystal": [{"defect": "N on a site", "searched": {"PET-MAD": {"starts": 5, "forms": 1}, "r²SCAN": {"forms": 1}}, "forms": [{"form": "A", "N": {"neighbours_A": {"Cu": [1.88, 1.89, 1.89, 1.89, 1.98]}, "next_atom_beyond_those_A": 3.03, "Voronoi_volume_A3": 9.6, "from_the_nearest_Cu_site_A": 1.63, "Bader_charge_e": -1.16}, "over_the_lowest_form_eV": {"r²SCAN": 0.0}}], "lowest_form_over_the_lowest_state_of_N_here_eV": {"r²SCAN": 0.8, "PBEsol": 0.87, "RPBE": 0.69}}, {"defect": "N as an interstitial", "searched": {"PET-MAD": {"starts": 23, "forms": 2, "paths": 8}, "r²SCAN": {"forms": 2, "paths": 1, "further_tops_looked_at": 3}}, "forms": [{"form": "A", "N": {"neighbours_A": {"Cu": [1.91, 1.91, 1.91, 1.91, 1.91, 1.92]}, "next_atom_beyond_those_A": 3.14, "Voronoi_volume_A3": 7.0, "Bader_charge_e": -1.26}, "over_the_lowest_form_eV": {"r²SCAN": 0.0}}, {"form": "B", "N": {"neighbours_A": {"Cu": [1.81, 1.81, 1.81, 1.82]}, "next_atom_beyond_those_A": 2.98, "Voronoi_volume_A3": 8.7, "Bader_charge_e": -1.09}, "over_the_lowest_form_eV": {"r²SCAN": 1.08}}], "lowest_form_over_the_lowest_state_of_N_here_eV": {"r²SCAN": 0.0, "PBEsol": 0.0, "RPBE": 0.0}, "main_hops": [{"hop": 1, "between_forms": ["A", "B"], "atoms_that_move_A": [["N", 1.55]], "N_at_the_top": {"neighbours_A": {"Cu": [1.81, 1.81, 1.81, 1.82]}, "next_atom_beyond_those_A": 2.98, "Voronoi_volume_A3": 8.7, "Bader_charge_e": -1.09}, "top": "Its higher end, as no barrier was found between the two.", "top_over_its_two_ends_eV": {"r²SCAN": [1.08, 0.0]}, "top_over_the_lowest_form_eV": {"r²SCAN": 1.08}}], "lowest_route_in_any_direction": {"hops_in_a_repeat": 2, "repeat_A": 2.53, "highest_hop": 1, "migration_barrier_eV": {"r²SCAN": 1.08, "PBEsol": 1.08, "RPBE": 0.86}}}], "at_the_boundary": [{"defect": "N on a site", "searched": {"PET-MAD": {"starts": 27, "forms": 12}, "r²SCAN": {"forms": 3}}, "forms": [{"form": "A", "N": {"height_A": 0.53, "neighbours_A": {"Cu": [1.98, 2.0, 2.0, 2.03, 2.1, 2.16, 2.23]}, "next_atom_beyond_those_A": 3.18, "Voronoi_volume_A3": 8.3, "from_the_nearest_Cu_site_A": 1.88, "Bader_charge_e": -1.23}, "over_the_lowest_form_eV": {"r²SCAN": 0.0}}], "lowest_form_over_the_lowest_state_of_N_here_eV": {"r²SCAN": 0.39, "PBEsol": 0.46, "RPBE": 0.3}}, {"defect": "N as an interstitial", "searched": {"PET-MAD": {"starts": 91, "forms": 16, "paths": 105}, "r²SCAN": {"forms": 3, "paths": 3, "further_tops_looked_at": 5}}, "forms": [{"form": "A", "N": {"height_A": 0.5, "neighbours_A": {"Cu": [2.05, 2.06, 2.06, 2.09, 2.09, 2.17, 2.18, 2.36]}, "next_atom_beyond_those_A": 3.12, "Voronoi_volume_A3": 8.1, "Bader_charge_e": -1.22}, "over_the_lowest_form_eV": {"r²SCAN": 0.0}}, {"form": "B", "N": {"height_A": 0.47, "neighbours_A": {"Cu": [1.9, 1.92, 1.92, 1.93, 1.94, 1.96]}, "next_atom_beyond_those_A": 3.09, "Voronoi_volume_A3": 7.3, "Bader_charge_e": -1.25}, "over_the_lowest_form_eV": {"r²SCAN": 0.35}}, {"form": "C", "N": {"height_A": 0.9, "neighbours_A": {"Cu": [1.86, 1.87, 1.95, 1.97, 1.97]}, "next_atom_beyond_those_A": 2.96, "Voronoi_volume_A3": 9.1, "Bader_charge_e": -1.14}, "over_the_lowest_form_eV": {"r²SCAN": 0.43}}], "lowest_form_over_the_lowest_state_of_N_here_eV": {"r²SCAN": 0.0, "PBEsol": 0.0, "RPBE": 0.0}, "main_hops": [{"hop": 1, "between_forms": ["A", "C"], "atoms_that_move_A": [["N", 1.34]], "N_at_the_top": {"height_A": 0.8, "neighbours_A": {"Cu": [1.87, 1.91, 1.93, 1.94, 2.28]}, "next_atom_beyond_those_A": 2.69, "Voronoi_volume_A3": 9.2, "Bader_charge_e": -1.13}, "top_over_its_two_ends_eV": {"r²SCAN": [0.47, 0.04]}, "top_over_the_lowest_form_eV": {"r²SCAN": 0.47}}, {"hop": 2, "between_forms": ["A", "B"], "atoms_that_move_A": [["N", 2.93]], "N_at_the_top": {"height_A": 0.29, "neighbours_A": {"Cu": [1.82, 1.85, 1.86]}, "next_atom_beyond_those_A": 2.19, "Voronoi_volume_A3": 8.9, "Bader_charge_e": -1.14}, "top_over_its_two_ends_eV": {"r²SCAN": [1.01, 0.65]}, "top_over_the_lowest_form_eV": {"r²SCAN": 1.01}}, {"hop": 3, "between_forms": ["A", "B"], "atoms_that_move_A": [["N", 3.66]], "N_at_the_top": {"height_A": 0.28, "neighbours_A": {"Cu": [1.83, 1.83, 1.98, 1.99, 2.04, 2.15]}, "next_atom_beyond_those_A": 2.85, "Voronoi_volume_A3": 7.7, "Bader_charge_e": -1.21}, "top_over_its_two_ends_eV": {"r²SCAN": [1.49, 1.14]}, "top_over_the_lowest_form_eV": {"r²SCAN": 1.49}}], "lowest_route_along_[1-10]": {"hops_in_a_repeat": 2, "repeat_A": {"[1-10]": 2.53, "[11-3]": 0.0}, "highest_hop": 1, "migration_barrier_eV": {"r²SCAN": 0.47, "PBEsol": 0.47, "RPBE": 0.32}}, "lowest_route_along_[11-3]": {"hops_in_a_repeat": 4, "repeat_A": {"[1-10]": 5.06, "[11-3]": 11.86}, "highest_hop": 3, "migration_barrier_eV": {"r²SCAN": 1.49, "PBEsol": 1.52, "RPBE": 1.21}}}], "result": {"in the perfect crystal": {"carried_in_r²SCAN_by": "N as an interstitial", "activation_energy_eV": {"r²SCAN": 1.08, "PBEsol": 1.08, "RPBE": 0.86}}, "along [1-10]": {"carried_in_r²SCAN_by": "N as an interstitial", "activation_energy_eV": {"r²SCAN": 0.47, "PBEsol": 0.47, "RPBE": 0.32}}, "along [11-3]": {"carried_in_r²SCAN_by": "N as an interstitial", "activation_energy_eV": {"r²SCAN": 1.49, "PBEsol": 1.52, "RPBE": 1.21}}, "segregation_energy_eV_negative_if_bound": {"r²SCAN": -0.72, "PBEsol": -0.75, "RPBE": -0.5}, "easiest_top_over_the_lowest_state_in_the_perfect_crystal_eV": {"r²SCAN": -0.25, "PBEsol": -0.28, "RPBE": -0.18}, "easiest_direction_less_the_perfect_crystal_eV": {"r²SCAN": -0.61, "PBEsol": -0.61, "RPBE": -0.54}, "agreement": "The methods agree on the sign. In r²SCAN, PBEsol and RPBE the activation energy is lower along the boundary. They span 0.07 eV, or 11% of the largest.", "with_the_segregation_energy_counted": {"about": "That difference plus the segregation energy is the change in the activation energy of the flux of N, while it's dilute and in equilibrium with the perfect crystal. A strongly bound one soon fills its sites, and then gains less.", "easiest_direction_less_the_perfect_crystal_eV": {"r²SCAN": -1.33, "PBEsol": -1.36, "RPBE": -1.04}, "agreement": "The methods agree on the sign. In r²SCAN, PBEsol and RPBE that flux has a lower activation energy along the boundary. They span 0.32 eV, or 24% of the largest."}, "log10_rates": {"about": "The common logarithm of (kT/h) exp(−E/kT), per second, with that activation energy as E. The prefactor is assumed, and entropies and correlation are left out, so it may be off by a few powers of ten.", "at_100_C": {"easiest direction": {"r²SCAN": 6.5, "PBEsol": 6.5, "RPBE": 8.6, "spread": 2.1}, "perfect crystal": {"r²SCAN": -1.7, "PBEsol": -1.7, "RPBE": 1.3, "spread": 3.0}}, "at_400_C": {"easiest direction": {"r²SCAN": 9.6, "PBEsol": 9.6, "RPBE": 10.8, "spread": 1.2}, "perfect crystal": {"r²SCAN": 5.1, "PBEsol": 5.1, "RPBE": 6.7, "spread": 1.6}}}}, "structures": {"of": "N as an interstitial, at the boundary, relaxed in r²SCAN", "cell_A": [[10.1135, 0.0, 0.0], [5.0567, 11.8591, 0.0], [0.0, 0.0, 24.1077]], "boundary_at_z_A": 12.05, "symbols": "Cu Cu Cu Cu Cu Cu Cu Cu Cu Cu Cu Cu Cu Cu Cu Cu Cu Cu Cu Cu Cu Cu Cu Cu Cu Cu Cu Cu Cu Cu Cu Cu Cu Cu Cu Cu Cu Cu Cu Cu Cu Cu Cu Cu Cu Cu Cu Cu Cu Cu Cu Cu Cu Cu Cu Cu Cu Cu Cu Cu Cu Cu Cu Cu Cu Cu Cu Cu Cu Cu Cu Cu Cu Cu Cu Cu Cu Cu Cu Cu Cu Cu Cu Cu Cu Cu Cu Cu Cu Cu Cu Cu Cu Cu Cu Cu Cu Cu Cu Cu Cu Cu Cu Cu Cu Cu Cu Cu Cu Cu Cu Cu Cu Cu Cu Cu Cu Cu Cu Cu Cu Cu Cu Cu Cu Cu Cu Cu Cu Cu Cu Cu Cu Cu Cu Cu Cu Cu Cu Cu Cu Cu Cu Cu Cu Cu Cu Cu Cu Cu Cu Cu Cu Cu Cu Cu Cu Cu Cu Cu Cu Cu Cu Cu Cu Cu Cu Cu Cu Cu Cu Cu Cu Cu Cu Cu Cu Cu Cu Cu Cu Cu Cu Cu Cu Cu Cu Cu Cu Cu Cu Cu Cu Cu Cu Cu Cu Cu Cu Cu Cu Cu Cu Cu Cu Cu Cu Cu Cu Cu Cu Cu Cu Cu Cu Cu Cu Cu Cu Cu Cu Cu Cu Cu Cu Cu Cu Cu Cu Cu Cu Cu Cu Cu Cu Cu Cu Cu Cu Cu Cu Cu Cu Cu Cu Cu Cu Cu N", "lowest_form_A": [[1.26, 0.14, 0.59], [0.0, 2.31, 0.65], [1.26, 4.42, 1.07], [0.0, 6.72, 1.41], [1.26, 8.96, 1.5], [1.26, 3.03, 22.61], [0.0, 0.79, 22.69], [1.26, 10.34, 23.04], [0.0, 8.24, 23.46], [1.26, 6.07, 23.52], [3.79, 0.14, 0.59], [2.53, 2.31, 0.65], [3.79, 4.42, 1.07], [2.53, 6.72, 1.41], [3.79, 8.96, 1.5], [3.79, 3.03, 22.61], [2.53, 0.79, 22.69], [3.79, 10.34, 23.04], [2.53, 8.24, 23.46], [3.79, 6.07, 23.52], [6.32, 0.14, 0.59], [5.06, 2.31, 0.65], [6.32, 4.42, 1.07], [5.06, 6.72, 1.41], [6.32, 8.96, 1.5], [6.32, 3.03, 22.61], [5.06, 0.79, 22.69], [6.32, 10.34, 23.04], [5.06, 8.24, 23.46], [6.32, 6.07, 23.52], [8.85, 0.14, 0.59], [7.58, 2.31, 0.65], [8.85, 4.42, 1.07], [7.58, 6.72, 1.41], [8.85, 8.96, 1.5], [8.85, 3.03, 22.61], [7.58, 0.79, 22.69], [8.85, 10.34, 23.04], [7.58, 8.24, 23.46], [8.85, 6.07, 23.52], [0.0, 10.94, 2.36], [1.26, 1.3, 2.7], [-0.0, 3.45, 2.98], [1.26, 5.65, 3.29], [-0.0, 7.88, 3.57], [1.26, 9.94, 4.18], [0.0, 0.22, 4.61], [1.26, 2.4, 4.92], [0.0, 4.59, 5.21], [1.26, 6.78, 5.5], [-0.0, 8.9, 6.01], [1.26, 11.0, 6.53], [-0.0, 1.33, 6.84], [1.26, 3.52, 7.13], [0.0, 5.7, 7.43], [1.26, 7.86, 7.84], [0.01, 9.9, 8.49], [1.26, 0.28, 8.76], [-0.0, 2.48, 9.06], [1.26, 4.62, 9.35], [-0.03, 6.83, 9.65], [1.24, 8.84, 10.56], [-0.0, 11.07, 10.65], [1.26, 1.52, 10.98], [0.01, 3.64, 11.4], [1.25, 5.78, 11.46], [1.26, 11.73, 12.65], [-0.02, 9.57, 12.72], [1.24, 7.45, 13.16], [-0.01, 5.14, 13.47], [1.26, 2.88, 13.54], [0.0, 0.92, 14.43], [1.26, 10.56, 14.76], [-0.0, 8.41, 15.05], [1.26, 6.2, 15.36], [0.0, 3.97, 15.63], [1.26, 1.92, 16.25], [0.0, 11.63, 16.67], [1.26, 9.45, 16.98], [-0.0, 7.27, 17.27], [1.26, 5.07, 17.58], [-0.0, 2.96, 18.09], [1.26, 0.85, 18.59], [0.0, 10.52, 18.9], [1.26, 8.34, 19.19], [-0.0, 6.16, 19.5], [1.26, 4.0, 19.93], [-0.0, 1.95, 20.53], [1.26, 11.58, 20.81], [-0.0, 9.38, 21.12], [1.26, 7.24, 21.41], [0.0, 5.02, 21.75], [2.53, 10.95, 2.36], [3.79, 1.3, 2.7], [2.53, 3.45, 2.98], [3.79, 5.65, 3.29], [2.53, 7.88, 3.57], [3.79, 9.94, 4.18], [2.53, 0.22, 4.62], [3.79, 2.4, 4.92], [2.53, 4.59, 5.21], [3.79, 6.78, 5.51], [2.53, 8.9, 6.01], [3.79, 11.0, 6.54], [2.53, 1.34, 6.84], [3.79, 3.52, 7.13], [2.53, 5.7, 7.43], [3.8, 7.85, 7.84], [2.53, 9.91, 8.47], [3.79, 0.28, 8.76], [2.53, 2.47, 9.06], [3.79, 4.62, 9.35], [2.53, 6.82, 9.63], [3.82, 8.84, 10.56], [2.53, 11.1, 10.64], [3.8, 1.52, 10.98], [2.53, 3.61, 11.4], [3.81, 5.78, 11.46], [3.79, 11.73, 12.65], [2.53, 9.58, 12.73], [3.81, 7.45, 13.16], [2.53, 5.09, 13.49], [3.8, 2.89, 13.54], [2.53, 0.92, 14.43], [3.79, 10.56, 14.76], [2.53, 8.41, 15.06], [3.79, 6.2, 15.36], [2.53, 3.97, 15.65], [3.79, 1.92, 16.25], [2.53, 11.63, 16.68], [3.79, 9.45, 16.98], [2.53, 7.26, 17.27], [3.8, 5.07, 17.58], [2.53, 2.96, 18.09], [3.79, 0.85, 18.59], [2.53, 10.52, 18.9], [3.79, 8.34, 19.19], [2.53, 6.15, 19.5], [3.79, 4.0, 19.93], [2.53, 1.95, 20.53], [3.79, 11.58, 20.81], [2.53, 9.38, 21.12], [3.79, 7.24, 21.41], [2.53, 5.01, 21.75], [5.06, 10.95, 2.36], [6.32, 1.31, 2.7], [5.06, 3.45, 2.98], [6.32, 5.65, 3.3], [5.06, 7.88, 3.57], [6.32, 9.94, 4.18], [5.06, 0.22, 4.61], [6.32, 2.41, 4.92], [5.06, 4.59, 5.21], [6.32, 6.78, 5.51], [5.06, 8.9, 6.02], [6.32, 11.0, 6.54], [5.06, 1.33, 6.84], [6.32, 3.52, 7.13], [5.06, 5.7, 7.43], [6.33, 7.86, 7.85], [5.05, 9.9, 8.49], [6.32, 0.28, 8.76], [5.06, 2.48, 9.06], [6.32, 4.62, 9.36], [5.08, 6.83, 9.65], [6.33, 8.84, 10.56], [5.05, 11.07, 10.65], [6.32, 1.53, 10.99], [5.05, 3.64, 11.4], [6.33, 5.79, 11.46], [6.32, 11.74, 12.65], [5.08, 9.57, 12.72], [6.32, 7.45, 13.13], [5.06, 5.14, 13.47], [6.32, 2.89, 13.54], [5.06, 0.92, 14.43], [6.32, 10.56, 14.76], [5.06, 8.41, 15.05], [6.32, 6.2, 15.35], [5.06, 3.97, 15.63], [6.32, 1.92, 16.25], [5.06, 11.63, 16.67], [6.32, 9.45, 16.98], [5.06, 7.26, 17.27], [6.32, 5.07, 17.57], [5.06, 2.96, 18.09], [6.32, 0.85, 18.59], [5.06, 10.52, 18.9], [6.32, 8.34, 19.19], [5.06, 6.15, 19.5], [6.32, 4.0, 19.92], [5.06, 1.95, 20.53], [6.32, 11.58, 20.81], [5.06, 9.38, 21.12], [6.32, 7.24, 21.41], [5.06, 5.02, 21.75], [7.58, 10.95, 2.36], [8.85, 1.31, 2.7], [7.58, 3.45, 2.98], [8.85, 5.65, 3.29], [7.58, 7.88, 3.58], [8.85, 9.94, 4.18], [7.58, 0.23, 4.61], [8.85, 2.41, 4.92], [7.58, 4.59, 5.21], [8.85, 6.78, 5.51], [7.58, 8.9, 6.02], [8.85, 11.0, 6.54], [7.58, 1.34, 6.84], [8.85, 3.52, 7.13], [7.59, 5.7, 7.44], [8.85, 7.86, 7.85], [7.58, 9.91, 8.47], [8.85, 0.28, 8.76], [7.58, 2.48, 9.07], [8.85, 4.62, 9.36], [7.58, 6.85, 9.68], [8.84, 8.84, 10.56], [7.58, 11.08, 10.64], [8.86, 1.53, 10.99], [7.58, 3.62, 11.41], [8.84, 5.79, 11.46], [8.84, 11.74, 12.65], [7.58, 9.56, 12.7], [8.84, 7.45, 13.13], [7.58, 5.14, 13.47], [8.85, 2.89, 13.54], [7.58, 0.92, 14.43], [8.85, 10.56, 14.76], [7.58, 8.41, 15.05], [8.85, 6.2, 15.35], [7.59, 3.97, 15.63], [8.85, 1.92, 16.25], [7.58, 11.63, 16.68], [8.85, 9.45, 16.98], [7.58, 7.27, 17.26], [8.85, 5.07, 17.57], [7.58, 2.97, 18.08], [8.85, 0.85, 18.59], [7.58, 10.52, 18.9], [8.85, 8.34, 19.19], [7.58, 6.16, 19.49], [8.85, 4.0, 19.92], [7.58, 1.95, 20.53], [8.85, 11.58, 20.81], [7.58, 9.38, 21.12], [8.85, 7.24, 21.41], [7.58, 5.02, 21.75], [2.52, 7.54, 11.55]], "top_of_the_easiest_route_A": [[1.26, 0.14, 0.59], [0.0, 2.31, 0.65], [1.26, 4.42, 1.07], [0.0, 6.72, 1.41], [1.26, 8.96, 1.5], [1.26, 3.03, 22.61], [0.0, 0.79, 22.69], [1.26, 10.34, 23.04], [0.0, 8.24, 23.46], [1.26, 6.07, 23.52], [3.79, 0.14, 0.59], [2.53, 2.31, 0.65], [3.79, 4.42, 1.07], [2.53, 6.72, 1.41], [3.79, 8.96, 1.5], [3.79, 3.03, 22.61], [2.53, 0.79, 22.69], [3.79, 10.34, 23.04], [2.53, 8.24, 23.46], [3.79, 6.07, 23.52], [6.32, 0.14, 0.59], [5.06, 2.31, 0.65], [6.32, 4.42, 1.07], [5.06, 6.72, 1.41], [6.32, 8.96, 1.5], [6.32, 3.03, 22.61], [5.06, 0.79, 22.69], [6.32, 10.34, 23.04], [5.06, 8.24, 23.46], [6.32, 6.07, 23.52], [8.85, 0.14, 0.59], [7.58, 2.31, 0.65], [8.85, 4.42, 1.07], [7.58, 6.72, 1.41], [8.85, 8.96, 1.5], [8.85, 3.03, 22.61], [7.58, 0.79, 22.69], [8.85, 10.34, 23.04], [7.58, 8.24, 23.46], [8.85, 6.07, 23.52], [0.0, 10.95, 2.36], [1.27, 1.32, 2.69], [0.0, 3.46, 2.99], [1.26, 5.66, 3.3], [0.0, 7.88, 3.58], [1.27, 9.94, 4.18], [0.0, 0.24, 4.6], [1.27, 2.42, 4.91], [0.0, 4.61, 5.22], [1.27, 6.79, 5.53], [0.0, 8.9, 6.02], [1.27, 11.03, 6.49], [0.0, 1.36, 6.82], [1.27, 3.53, 7.13], [0.01, 5.72, 7.47], [1.27, 7.87, 7.87], [-0.01, 9.96, 8.41], [1.26, 0.28, 8.73], [-0.0, 2.48, 9.06], [1.27, 4.59, 9.35], [0.02, 6.87, 9.77], [1.21, 9.04, 10.39], [-0.02, 11.13, 10.61], [1.26, 1.47, 10.96], [-0.01, 3.54, 11.42], [1.24, 5.59, 11.51], [1.25, 11.69, 12.64], [-0.03, 9.54, 12.69], [1.25, 7.39, 13.15], [-0.03, 5.09, 13.51], [1.26, 2.88, 13.58], [-0.01, 0.89, 14.42], [1.25, 10.52, 14.74], [-0.01, 8.38, 15.03], [1.26, 6.18, 15.37], [-0.0, 3.95, 15.67], [1.26, 1.9, 16.25], [-0.0, 11.61, 16.67], [1.26, 9.43, 16.97], [-0.0, 7.26, 17.28], [1.26, 5.06, 17.6], [-0.0, 2.95, 18.09], [1.26, 0.84, 18.59], [-0.0, 10.51, 18.9], [1.26, 8.33, 19.19], [-0.0, 6.15, 19.5], [1.26, 3.99, 19.93], [-0.0, 1.94, 20.53], [1.26, 11.57, 20.81], [-0.0, 9.38, 21.12], [1.26, 7.23, 21.42], [-0.0, 5.01, 21.75], [2.53, 10.95, 2.36], [3.79, 1.32, 2.69], [2.53, 3.46, 2.98], [3.79, 5.65, 3.3], [2.53, 7.88, 3.58], [3.8, 9.94, 4.18], [2.53, 0.24, 4.59], [3.8, 2.42, 4.91], [2.53, 4.6, 5.21], [3.8, 6.79, 5.52], [2.53, 8.9, 6.02], [3.8, 11.03, 6.5], [2.53, 1.35, 6.82], [3.8, 3.52, 7.13], [2.54, 5.71, 7.45], [3.8, 7.86, 7.87], [2.54, 9.96, 8.41], [3.78, 0.3, 8.72], [2.53, 2.47, 9.06], [3.8, 4.6, 9.36], [2.57, 6.8, 9.68], [3.81, 8.88, 10.48], [2.54, 11.12, 10.62], [3.8, 1.49, 10.97], [2.54, 3.54, 11.42], [3.83, 5.71, 11.49], [3.78, 11.68, 12.64], [2.52, 9.53, 12.7], [3.82, 7.4, 13.17], [2.55, 5.08, 13.51], [3.8, 2.86, 13.57], [2.52, 0.89, 14.42], [3.78, 10.52, 14.75], [2.52, 8.38, 15.04], [3.79, 6.19, 15.38], [2.52, 3.95, 15.67], [3.79, 1.9, 16.24], [2.52, 11.61, 16.67], [3.79, 9.43, 16.98], [2.52, 7.26, 17.28], [3.79, 5.06, 17.59], [2.52, 2.95, 18.09], [3.79, 0.84, 18.58], [2.52, 10.51, 18.9], [3.79, 8.33, 19.2], [2.52, 6.15, 19.51], [3.79, 4.0, 19.93], [2.52, 1.94, 20.53], [3.79, 11.57, 20.81], [2.53, 9.38, 21.13], [3.79, 7.23, 21.42], [2.53, 5.01, 21.75], [5.06, 10.95, 2.36], [6.32, 1.32, 2.69], [5.06, 3.46, 2.99], [6.32, 5.66, 3.3], [5.06, 7.88, 3.58], [6.32, 9.94, 4.18], [5.06, 0.24, 4.59], [6.32, 2.42, 4.91], [5.06, 4.6, 5.22], [6.33, 6.79, 5.53], [5.06, 8.9, 6.03], [6.32, 11.02, 6.51], [5.06, 1.35, 6.83], [6.33, 3.53, 7.14], [5.06, 5.71, 7.45], [6.33, 7.86, 7.89], [5.06, 9.92, 8.44], [6.32, 0.3, 8.73], [5.06, 2.48, 9.06], [6.33, 4.62, 9.37], [5.07, 6.83, 9.71], [6.31, 8.84, 10.52], [5.05, 11.07, 10.63], [6.32, 1.51, 10.98], [5.06, 3.58, 11.42], [6.32, 5.76, 11.48], [6.31, 11.7, 12.64], [5.04, 9.52, 12.68], [6.31, 7.42, 13.13], [5.06, 5.11, 13.49], [6.32, 2.87, 13.57], [5.05, 0.88, 14.42], [6.31, 10.53, 14.74], [5.05, 8.39, 15.05], [6.32, 6.19, 15.37], [5.05, 3.96, 15.66], [6.32, 1.9, 16.24], [5.05, 11.61, 16.66], [6.32, 9.44, 16.98], [5.05, 7.26, 17.28], [6.32, 5.06, 17.59], [5.05, 2.95, 18.09], [6.32, 0.84, 18.58], [5.05, 10.51, 18.9], [6.32, 8.33, 19.19], [5.05, 6.15, 19.5], [6.32, 4.0, 19.93], [5.05, 1.94, 20.53], [6.32, 11.57, 20.81], [5.06, 9.38, 21.12], [6.32, 7.23, 21.42], [5.06, 5.01, 21.75], [7.59, 10.95, 2.36], [8.85, 1.32, 2.69], [7.59, 3.46, 2.99], [8.85, 5.66, 3.3], [7.59, 7.88, 3.58], [8.85, 9.94, 4.18], [7.59, 0.24, 4.6], [8.85, 2.42, 4.92], [7.59, 4.6, 5.22], [8.86, 6.79, 5.53], [7.59, 8.89, 6.04], [8.85, 11.02, 6.5], [7.59, 1.35, 6.83], [8.85, 3.54, 7.14], [7.59, 5.71, 7.46], [8.87, 7.86, 7.9], [7.58, 9.93, 8.44], [8.86, 0.3, 8.73], [7.59, 2.48, 9.07], [8.86, 4.63, 9.37], [7.6, 6.84, 9.72], [8.81, 8.9, 10.5], [7.57, 11.09, 10.62], [8.85, 1.49, 10.98], [7.58, 3.58, 11.42], [8.82, 5.72, 11.5], [8.83, 11.7, 12.64], [7.57, 9.52, 12.68], [8.81, 7.41, 13.14], [7.57, 5.11, 13.49], [8.84, 2.86, 13.58], [7.58, 0.88, 14.42], [8.84, 10.53, 14.74], [7.57, 8.4, 15.05], [8.84, 6.19, 15.37], [7.58, 3.96, 15.65], [8.84, 1.9, 16.24], [7.58, 11.61, 16.66], [8.85, 9.43, 16.97], [7.58, 7.26, 17.27], [8.85, 5.07, 17.59], [7.58, 2.95, 18.08], [8.84, 0.84, 18.59], [7.58, 10.51, 18.9], [8.85, 8.33, 19.19], [7.58, 6.15, 19.5], [8.85, 4.0, 19.93], [7.58, 1.94, 20.53], [8.85, 11.57, 20.81], [7.58, 9.38, 21.12], [8.85, 7.23, 21.41], [7.58, 5.01, 21.75], [1.65, 7.44, 11.26]]}, "run_times": ["search for forms and paths on the learned potential PET-MAD, 12 runs (108 to 249 atoms): 1 to 577 s each on 8 vCPUs (AMD EPYC, AMD EPYC 9755, Intel Xeon).", "search for forms and paths on the learned potential PET-MAD, 2 runs (248 to 249 atoms): 48 to 5,791 s each on 16 vCPUs (AMD EPYC 9755).", "force constants on the learned potential PET-MAD, from which DFT's optimiser starts, 6 runs (248 to 249 atoms): 79 to 295 s each on 8 vCPUs (AMD EPYC 9755).", "r²SCAN relaxations of forms, paths and saddles in the DFT code, 7 runs (248 to 249 atoms): 18 to 86 s each on one H100.", "r²SCAN single point, with a search for lower electronic states, in the DFT code, 11 runs (108 to 249 atoms): 39 to 124 s each on one H100.", "PBEsol stresses of the perfect crystal, for its lattice, in the DFT code (1 atoms): 4 s on 16 vCPUs (AMD EPYC).", "PBEsol single point, with a search for lower electronic states, in the DFT code, 9 runs (108 to 249 atoms): 23 to 56 s each on one H100.", "RPBE stresses of the perfect crystal, for its lattice, in the DFT code (1 atoms): 5 s on 16 vCPUs (AMD EPYC).", "RPBE single point, with a search for lower electronic states, in the DFT code, 9 runs (108 to 249 atoms): 25 to 54 s each on one H100.", "r²SCAN single point, with a search for lower electronic states, in the DFT code (248 atoms): 1,188 s on 32 vCPUs (AMD EPYC).", "r²SCAN relaxations of forms, paths and saddles in the DFT code, 5 runs (108 to 109 atoms): 190 to 2,265 s each on 8 vCPUs (AMD EPYC 9755).", "r²SCAN single point, with a search for lower electronic states, in the DFT code (108 atoms): 481 s on 16 vCPUs (AMD EPYC)."]}